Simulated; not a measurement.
{"series": "recombinative desorption, as the reaction changes (crystal: InSb; face: (110); cover of the other sites: none; site: two top atoms that face each other across a trough)", "what_changes": "the reaction", "about": "These values are gathered from the members' own records, and the series may have further members that aren't given here. A pair of members is compared in the methods that have both. The methods disagree on it if two put it in opposite orders, each by more than any stated margin, and it's otherwise too close to tell if one is within that margin. Signs are counted likewise. A percentage is null where the mean size is within the margin. Agreement between methods doesn't show that they're right.", "quantities": [{"quantity": "the barrier from the lowest earlier minimum on the surface to the saddle, in eV", "methods_and_checks": ["Plane-wave PAW DFT on slabs in the DFT code, with no zero-point terms. A learned potential proposed the structures, r²SCAN+rVV10 converged them, and any other method is a single point on those. This sort of step missed our check against measurements. Against 6 measured barriers to the desorption of H₂ from Si, Ge and diamond, and of HCl and HBr from Ge, with zero-point terms added and the lowest of our mechanisms for each, r²SCAN+rVV10 was off by 0.33 eV on average (15% of their mean size), and too high in 4. On the same structures the error was 0.34 eV (15%) in HSE06-D3(BJ), 0.43 eV (19%) in rev-vdW-DF2, 0.49 eV (21%) in RPBE. Of 8 differences over 0.3 eV between those cases, r²SCAN+rVV10 had the right sign in 8, and was off by 0.63 eV (39%) on average. Most of the references rest on desorption peaks with an assumed prefactor, and are uncertain by about 15%. The largest misses, on diamond, are each for one mechanism. RPBE has no dispersion term, so can put a state that dispersion binds, as it does a large adsorbed molecule, far too high. The methods' agreement is therefore also counted without it."], "members": [{"member": "CH₃* + H* → CH₄(g), at two top atoms that face each other across a trough (In–CH₃ and Sb–H)", "r²SCAN+rVV10": 0.82, "HSE06-D3(BJ)": 0.92, "rev-vdW-DF2": 0.79, "RPBE": 0.92, "ωB97M-V": 1.22}, {"member": "Cl* + H* → HCl(g), at two top atoms that face each other across a trough (In–Cl and Sb–H)", "r²SCAN+rVV10": 0.42, "HSE06-D3(BJ)": 0.47, "rev-vdW-DF2": 0.37, "RPBE": 0.41, "ωB97M-V": 0.71}, {"member": "C₂H₅* + H* → C₂H₆(g), at two top atoms that face each other across a trough (In–C₂H₅ and Sb–H)", "r²SCAN+rVV10": 0.77, "HSE06-D3(BJ)": 0.86, "rev-vdW-DF2": 0.74, "RPBE": 0.87, "ωB97M-V": 1.17}, {"member": "H* + H* → H₂(g), at two top atoms that face each other across a trough (In–H and Sb–H)", "r²SCAN+rVV10": 0.59, "HSE06-D3(BJ)": 0.68, "rev-vdW-DF2": 0.47, "RPBE": 0.5, "ωB97M-V": 0.98}], "agreement": {"margin": 0.03, "all methods but RPBE": {"on_each_member's_sign": {"agree": 4, "disagree": 0}, "on_each_pair's_order": {"agree": 6, "disagree": 0}}, "all methods": {"on_each_member's_sign": {"agree": 4, "disagree": 0}, "on_each_pair's_order": {"agree": 6, "disagree": 0}}, "HSE06-D3(BJ) against r²SCAN+rVV10": {"on_each_member's_sign": {"agree": 4, "disagree": 0}, "on_each_pair's_order": {"agree": 6, "disagree": 0}, "mean_difference": 0.0825, "mean_absolute_difference_as_percent_of_the_mean_size": 12.7, "mean_absolute_difference_in_changes_between_members_as_percent_of_their_mean_size": 10.9}, "rev-vdW-DF2 against r²SCAN+rVV10": {"on_each_member's_sign": {"agree": 4, "disagree": 0}, "on_each_pair's_order": {"agree": 6, "disagree": 0}, "mean_difference": -0.0575, "mean_absolute_difference_as_percent_of_the_mean_size": 8.8, "mean_absolute_difference_in_changes_between_members_as_percent_of_their_mean_size": 21.0}, "ωB97M-V against r²SCAN+rVV10": {"on_each_member's_sign": {"agree": 4, "disagree": 0}, "on_each_pair's_order": {"agree": 6, "disagree": 0}, "mean_difference": 0.37, "mean_absolute_difference_as_percent_of_the_mean_size": 56.9, "mean_absolute_difference_in_changes_between_members_as_percent_of_their_mean_size": 24.6}, "RPBE against r²SCAN+rVV10": {"on_each_member's_sign": {"agree": 4, "disagree": 0}, "on_each_pair's_order": {"agree": 6, "disagree": 0}, "mean_difference": 0.025, "mean_absolute_difference_as_percent_of_the_mean_size": 11.5, "mean_absolute_difference_in_changes_between_members_as_percent_of_their_mean_size": 49.3}}}, {"quantity": "the largest rise on the whole way from the reactants to the products, any desorption included, in eV", "methods_and_checks": ["Plane-wave PAW DFT on slabs in the DFT code, with no zero-point terms. A learned potential proposed the structures, r²SCAN+rVV10 converged them, and any other method is a single point on those. This sort of step missed our check against measurements. Against 6 measured barriers to the desorption of H₂ from Si, Ge and diamond, and of HCl and HBr from Ge, with zero-point terms added and the lowest of our mechanisms for each, r²SCAN+rVV10 was off by 0.33 eV on average (15% of their mean size), and too high in 4. On the same structures the error was 0.34 eV (15%) in HSE06-D3(BJ), 0.43 eV (19%) in rev-vdW-DF2, 0.49 eV (21%) in RPBE. Of 8 differences over 0.3 eV between those cases, r²SCAN+rVV10 had the right sign in 8, and was off by 0.63 eV (39%) on average. Most of the references rest on desorption peaks with an assumed prefactor, and are uncertain by about 15%. The largest misses, on diamond, are each for one mechanism. RPBE has no dispersion term, so can put a state that dispersion binds, as it does a large adsorbed molecule, far too high. The methods' agreement is therefore also counted without it."], "members": [{"member": "CH₃* + H* → CH₄(g), at two top atoms that face each other across a trough (In–CH₃ and Sb–H)", "r²SCAN+rVV10": 0.82, "HSE06-D3(BJ)": 0.92, "rev-vdW-DF2": 0.79, "RPBE": 0.92, "ωB97M-V": 1.22}, {"member": "Cl* + H* → HCl(g), at two top atoms that face each other across a trough (In–Cl and Sb–H)", "r²SCAN+rVV10": 0.79, "HSE06-D3(BJ)": 0.8, "rev-vdW-DF2": 0.68, "RPBE": 0.41, "ωB97M-V": 0.8}, {"member": "C₂H₅* + H* → C₂H₆(g), at two top atoms that face each other across a trough (In–C₂H₅ and Sb–H)", "r²SCAN+rVV10": 0.77, "HSE06-D3(BJ)": 0.86, "rev-vdW-DF2": 0.74, "RPBE": 0.87, "ωB97M-V": 1.17}, {"member": "H* + H* → H₂(g), at two top atoms that face each other across a trough (In–H and Sb–H)", "r²SCAN+rVV10": 0.59, "HSE06-D3(BJ)": 0.68, "rev-vdW-DF2": 0.47, "RPBE": 0.5, "ωB97M-V": 0.98}], "agreement": {"margin": 0.03, "all methods but RPBE": {"on_each_member's_sign": {"agree": 4, "disagree": 0}, "on_each_pair's_order": {"agree": 3, "disagree": 1, "too_close_to_tell": 2}}, "all methods": {"on_each_member's_sign": {"agree": 4, "disagree": 0}, "on_each_pair's_order": {"agree": 3, "disagree": 1, "too_close_to_tell": 2}}, "HSE06-D3(BJ) against r²SCAN+rVV10": {"on_each_member's_sign": {"agree": 4, "disagree": 0}, "on_each_pair's_order": {"agree": 4, "disagree": 0, "too_close_to_tell": 2}, "mean_difference": 0.0725, "mean_absolute_difference_as_percent_of_the_mean_size": 9.8, "mean_absolute_difference_in_changes_between_members_as_percent_of_their_mean_size": 38.0}, "rev-vdW-DF2 against r²SCAN+rVV10": {"on_each_member's_sign": {"agree": 4, "disagree": 0}, "on_each_pair's_order": {"agree": 4, "disagree": 0, "too_close_to_tell": 2}, "mean_difference": -0.0725, "mean_absolute_difference_as_percent_of_the_mean_size": 9.8, "mean_absolute_difference_in_changes_between_members_as_percent_of_their_mean_size": 49.3}, "ωB97M-V against r²SCAN+rVV10": {"on_each_member's_sign": {"agree": 4, "disagree": 0}, "on_each_pair's_order": {"agree": 3, "disagree": 1, "too_close_to_tell": 2}, "mean_difference": 0.3, "mean_absolute_difference_as_percent_of_the_mean_size": 40.4, "mean_absolute_difference_in_changes_between_members_as_percent_of_their_mean_size": 166.2}, "RPBE against r²SCAN+rVV10": {"on_each_member's_sign": {"agree": 4, "disagree": 0}, "on_each_pair's_order": {"agree": 3, "disagree": 1, "too_close_to_tell": 2}, "mean_difference": -0.0675, "mean_absolute_difference_as_percent_of_the_mean_size": 22.6, "mean_absolute_difference_in_changes_between_members_as_percent_of_their_mean_size": 229.6}}}, {"quantity": "the reaction energy, in eV", "methods_and_checks": ["Plane-wave PAW DFT on slabs in the DFT code, with no zero-point terms. A learned potential proposed the structures, r²SCAN+rVV10 converged them, and any other method is a single point on those. This sort of step missed our check against measurements. Against 6 measured barriers to the desorption of H₂ from Si, Ge and diamond, and of HCl and HBr from Ge, with zero-point terms added and the lowest of our mechanisms for each, r²SCAN+rVV10 was off by 0.33 eV on average (15% of their mean size), and too high in 4. On the same structures the error was 0.34 eV (15%) in HSE06-D3(BJ), 0.43 eV (19%) in rev-vdW-DF2, 0.49 eV (21%) in RPBE. Of 8 differences over 0.3 eV between those cases, r²SCAN+rVV10 had the right sign in 8, and was off by 0.63 eV (39%) on average. Most of the references rest on desorption peaks with an assumed prefactor, and are uncertain by about 15%. The largest misses, on diamond, are each for one mechanism. RPBE has no dispersion term, so can put a state that dispersion binds, as it does a large adsorbed molecule, far too high. The methods' agreement is therefore also counted without it."], "members": [{"member": "CH₃* + H* → CH₄(g), at two top atoms that face each other across a trough (In–CH₃ and Sb–H)", "r²SCAN+rVV10": -1.06, "HSE06-D3(BJ)": -1.0, "rev-vdW-DF2": -1.08, "RPBE": -1.41, "ωB97M-V": -0.99}, {"member": "Cl* + H* → HCl(g), at two top atoms that face each other across a trough (In–Cl and Sb–H)", "r²SCAN+rVV10": 0.79, "HSE06-D3(BJ)": 0.8, "rev-vdW-DF2": 0.68, "RPBE": 0.34, "ωB97M-V": 0.8}, {"member": "C₂H₅* + H* → C₂H₆(g), at two top atoms that face each other across a trough (In–C₂H₅ and Sb–H)", "r²SCAN+rVV10": -1.05, "HSE06-D3(BJ)": -0.99, "rev-vdW-DF2": -1.06, "RPBE": -1.48, "ωB97M-V": -1.0}, {"member": "H* + H* → H₂(g), at two top atoms that face each other across a trough (In–H and Sb–H)", "r²SCAN+rVV10": -0.64, "HSE06-D3(BJ)": -0.59, "rev-vdW-DF2": -0.71, "RPBE": -0.85, "ωB97M-V": -0.55}], "agreement": {"margin": 0.03, "all methods but RPBE": {"on_each_member's_sign": {"agree": 4, "disagree": 0}, "on_each_pair's_order": {"agree": 5, "disagree": 0, "too_close_to_tell": 1}}, "all methods": {"on_each_member's_sign": {"agree": 4, "disagree": 0}, "on_each_pair's_order": {"agree": 5, "disagree": 0, "too_close_to_tell": 1}}, "HSE06-D3(BJ) against r²SCAN+rVV10": {"on_each_member's_sign": {"agree": 4, "disagree": 0}, "on_each_pair's_order": {"agree": 5, "disagree": 0, "too_close_to_tell": 1}, "mean_difference": 0.045, "mean_absolute_difference_as_percent_of_the_mean_size": 5.1, "mean_absolute_difference_in_changes_between_members_as_percent_of_their_mean_size": 2.7}, "rev-vdW-DF2 against r²SCAN+rVV10": {"on_each_member's_sign": {"agree": 4, "disagree": 0}, "on_each_pair's_order": {"agree": 5, "disagree": 0, "too_close_to_tell": 1}, "mean_difference": -0.0525, "mean_absolute_difference_as_percent_of_the_mean_size": 5.9, "mean_absolute_difference_in_changes_between_members_as_percent_of_their_mean_size": 5.9}, "ωB97M-V against r²SCAN+rVV10": {"on_each_member's_sign": {"agree": 4, "disagree": 0}, "on_each_pair's_order": {"agree": 5, "disagree": 0, "too_close_to_tell": 1}, "mean_difference": 0.055, "mean_absolute_difference_as_percent_of_the_mean_size": 6.2, "mean_absolute_difference_in_changes_between_members_as_percent_of_their_mean_size": 4.4}, "RPBE against r²SCAN+rVV10": {"on_each_member's_sign": {"agree": 4, "disagree": 0}, "on_each_pair's_order": {"agree": 5, "disagree": 0, "too_close_to_tell": 1}, "mean_difference": -0.36, "mean_absolute_difference_as_percent_of_the_mean_size": 40.7, "mean_absolute_difference_in_changes_between_members_as_percent_of_their_mean_size": 13.4}}}]}